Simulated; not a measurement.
{"property": "hyperfine couplings of a paramagnetic defect, as ESR and ENDOR would see them", "host": "β-Ga₂O₃", "formula": "Ga2O3", "defect": "Be on a site of Ga next to Li on a site of Ga", "symbol": "Be_Ga–Li_Ga", "charge": -2, "spin_S": "1/2", "lies_on": "site 1 of Ga's 2 kinds (4 O at a mean 1.84 Å in the crystal) and site 2 of Ga's 2 kinds (6 O at a mean 2.00 Å in the crystal)", "method": "Every coupling is calculated by DFT, and not measured, in the plane-wave PAW program VASP 6.6.1 (a patched build), with the tensors as in Szász, Hornos, Marsman and Gali (Phys. Rev. B 88, 075202). Each is under its method's name: the screened hybrid HSE06; DD-PBE0, an unscreened hybrid with a share of 1/ε∞ = 0.265 of exact exchange (with ε∞ from r²SCAN in our DFT code); the meta-GGA r²SCAN; or the GGA PBEsol. With less exact exchange a trapped carrier tends to spread further. The cell has 170 sites, on r²SCAN's lattice from our DFT code, with the Γ point alone, a cutoff of 435 eV and the PAW files Be_sv, Ga_d_GW, Li_sv_GW and O. The starting structure and the spin came from an earlier search over sites, shapes and spins, in r²SCAN and HSE06 in our DFT code. HSE06 relaxed it at that spin, aiming at forces under 0.05 eV/Å. Each method was then made self-consistent at that one structure and spin, from HSE06's orbitals. The contact term includes VASP's perturbative term for the core's polarisation at O, which VASP finds with a GGA's potential in every method. It leaves out the frozen core's polarisation at Ga. The calculation is scalar-relativistic, with no spin–orbit coupling, and so has no g shift and no orbital term. It has no vibrations either. Nuclear spins, moments and abundances are from EasySpin's table, after Stone (IAEA INDC(NDS)-0658 and 0650).", "lab_check": "For nuclei other than transition-metal guests' own, the method passed its check against 73 measured couplings of 45 centres: HSE06's median error in a coupling's size was 7%, with 65 within 30%. DD-PBE0's was 7%, r²SCAN's 10% and PBEsol's 19%. HSE06's median error in 16 measured quadrupole couplings' sizes was 8%, and 58 of 71 centres had the point group of their source's model. Signs weren't checked, and many of the measured values were read from abstracts or from others' tables. Another 8 measured centres have no finished calculation.", "known_error": "In tests in HSE06 on a few centres, the largest coupling of the atom with the most spin changed by up to 7% in a cell twice as large (5 centres, in SiC, AlN, Si₃N₄ and HfO₂), by up to 3% with a higher cutoff and finer grids (9 centres), and by under 1% when relaxed further (10). In the first two of those tests, weaker couplings changed by up to 11% and 6%. All of those were at the Γ point. For five more centres in smaller cells of InGaZnO₄, In₂O₃ and ZnO, three of them at a mean-value point, the higher cutoff and finer grids changed none by over 4%. In narrower gaps the spin reaches further, and the errors are larger: for Se⁺ in Si, in PBEsol, 512 sites on a mesh changed the nearest Si's coupling by about 20%, and a weaker one by over a factor of two. Each PAW file was tested on a few small radicals or free ions, against all-electron X2C in PySCF in the same functional, with the coupling's operator by our own code. Each isotope below has VASP's error in a for the worst test with s-like spin, and for the worst with pure p or d spin, whose a comes from polarisation alone, where there was such a test. Those errors are percentages of the all-electron HSE06 value, and a positive one lies on the side away from zero. With p or d spin, much of r²SCAN's and PBEsol's difference from HSE06 in a is this error in the core's treatment, so b and the atoms' spins compare the functionals more fairly. The field gradients weren't tested in that way. Quadrupole couplings of B, Zn, Ga, Ge and In may be somewhat off. Searching 61 defects again, with three times the random moves, found a lower state at 7 of their 183 stable charges (4%).", "definitions": "Couplings are for H = S·A·I, with the state's whole spin S, and include the sign of the isotope's magnetic moment. The isotropic part a is the contact term. The axial part b is half of the dipolar principal value of largest size, so an axial tensor has a + 2b along its axis and a − b across it. At g = 2, 28.0 MHz splits a line by 1 mT. Vzz is the electric field gradient's principal value of largest size, and η is |Vxx − Vyy|/|Vzz|. In the methods other than HSE06, b and Vzz are from the principal values whose axes lie nearest to HSE06's. An atom's spin is the net spin, in electrons, of all the space that is nearer to it than to any other atom, so a vacancy's is shared among its neighbours. The parts by angular momentum are those within its PAW sphere, which misses much of a diffuse orbital and can take in some of a neighbour's. Places are in Å from the defect's middle. They and the axes are in the Cartesian frame of the primitive cell below. A small v is a vacancy.", "notes": ["The quadrupole coupling of Be may be somewhat too large, through its PAW file.", "The quadrupole coupling of Li may be somewhat too large. ", "In r²SCAN the a of Be is a little rough. "], "structure_in_HSE06": {"in_words": "One Be lies on a 4-fold site of Ga, with 4 O at 1.63 to 1.74 Å. One Li lies on a 6-fold site of Ga, with 6 O at 1.97 to 2.29 Å. Those two atoms are 3.53 Å apart.", "atoms_as_element_x_y_z_spin": ["Be -1.55 -0.80 -0.28 -0.01", "Li 1.55 0.80 0.28 0.00", "O -0.60 -2.08 0.00 0.00", "O -1.91 -0.70 -1.90 0.04", "O -0.68 0.63 -0.03 0.87", "O -2.78 -0.72 0.95 0.01", "O 1.90 -0.78 -0.86 0.01", "O 1.83 2.41 -0.85 0.00", "O 3.39 0.83 1.13 0.00", "O 1.27 -0.82 1.80 0.00", "O 1.27 2.48 1.81 0.00"]}, "spin_on_all_atoms_by_element": {"HSE06": {"Be": -0.01, "Ga": -0.01, "Li": 0.0, "O": 1.02}, "DD-PBE0": {"Be": -0.01, "Ga": -0.01, "Li": 0.0, "O": 1.02}, "r²SCAN": {"Be": -0.01, "Ga": -0.01, "Li": 0.0, "O": 1.03}, "PBEsol": {"Be": -0.01, "Ga": -0.01, "Li": 0.0, "O": 1.02}}, "isotopes": {"⁹Be": {"I": "3/2", "γ/2π_MHz/T": -5.983, "Q_barn": 0.0529, "natural_abundance_percent": 100.0, "tests_on_radicals": {"with s-like spin": {"all_electron_a_in_HSE06_MHz": -180, "VASP's_error_percent": {"HSE06": 0, "r²SCAN": -8, "PBEsol": 1}}, "VASP's_error_in_b_in_HSE06_percent": -4}}, "⁷Li": {"I": "3/2", "γ/2π_MHz/T": 16.548, "Q_barn": -0.04, "natural_abundance_percent": 92.41, "tests_on_radicals": {"with s-like spin": {"all_electron_a_in_HSE06_MHz": 385, "VASP's_error_percent": {"HSE06": -5, "r²SCAN": -7, "PBEsol": -4}}}}, "¹⁷O": {"I": "5/2", "γ/2π_MHz/T": -5.774, "Q_barn": -0.0256, "natural_abundance_percent": 0.038, "tests_on_radicals": {"with s-like spin": {"all_electron_a_in_HSE06_MHz": -275, "VASP's_error_percent": {"HSE06": 3, "r²SCAN": 15, "PBEsol": 6}}, "with pure p spin": {"all_electron_a_in_HSE06_MHz": -58.8, "VASP's_error_percent": {"HSE06": 5, "r²SCAN": 69, "PBEsol": 19}}, "VASP's_error_in_b_in_HSE06_percent": 2}}, "⁶⁹Ga": {"I": "3/2", "γ/2π_MHz/T": 10.248, "Q_barn": 0.171, "natural_abundance_percent": 60.108, "tests_on_radicals": {"with s-like spin": {"all_electron_a_in_HSE06_MHz": 1783, "VASP's_error_percent": {"HSE06": -1, "r²SCAN": -3, "PBEsol": 0}}, "with pure p spin": {"all_electron_a_in_HSE06_MHz": -310, "VASP's_error_percent": {"HSE06": 22, "r²SCAN": 31, "PBEsol": 5}}, "VASP's_error_in_b_in_HSE06_percent": -2}}}, "about_the_shells": "No symmetry was imposed on the runs. The approximate point group has those of the crystal's operations that keep the nearby atoms within 0.07 Å (0.2 Å in a flexible network, if its bonds match), and the main spins and their couplings within 15%, in HSE06 or on a mesh if one was run. Spins and tensors are averaged over it, since the supercell and its k-point often have less symmetry than the defect. Where they split like nuclei by more than that, the group found is too low. A shell is the nuclei of one element that lie about as far from the defect's middle and whose principal values match within about 5% of the largest, by symmetry or by chance. Its values are their mean, and its place, neighbours and axis are those of one of them. Only the defect's own atoms, those with the most spin and the most strongly coupled are given, and none that lies nearly as close to the defect's image in the next cell. The values are for one frozen structure, whose spin can be gathered on fewer atoms than ESR finds. A real centre that hops or tunnels between like distortions shows their average, and one on another of the host's sites may differ.", "approximate_point_group": "C1", "shells": [{"nucleus": "⁹Be", "count": 1, "role": "the defect's own", "place_Å": "-1.55 -0.80 -0.28", "from_the_nearest_atom_with_the_most_spin_Å": 1.69, "neighbours": "4 O at 1.63 to 1.74 Å", "spin_on_each_atom": {"HSE06": -0.009, "DD-PBE0": -0.009, "r²SCAN": -0.01, "PBEsol": -0.006}, "spin_in_its_sphere_in_HSE06": {"s": -0.003, "p": -0.008}, "isotropic_a_MHz": {"HSE06": 3.98, "DD-PBE0": 3.98, "r²SCAN": 4.05, "PBEsol": 3.03}, "axial_b_MHz": {"HSE06": -1.44, "DD-PBE0": -1.45, "r²SCAN": -1.28, "PBEsol": -1.02}, "principal_values_in_HSE06_MHz": [5.71, 5.14, 1.11], "axis_of_b_in_HSE06": "0.52 0.84 0.15", "quadrupole_coupling_eQVzz/h_MHz": {"HSE06": 0.6, "DD-PBE0": 0.61, "r²SCAN": 0.53, "PBEsol": 0.46}, "η_in_HSE06": 0.33}, {"nucleus": "⁷Li", "count": 1, "role": "the defect's own", "place_Å": "1.55 0.80 0.28", "from_the_nearest_atom_with_the_most_spin_Å": 2.26, "neighbours": "6 O at 1.97 to 2.29 Å", "spin_on_each_atom": {"HSE06": -0.003, "DD-PBE0": -0.003, "r²SCAN": -0.004, "PBEsol": -0.003}, "isotropic_a_MHz": {"HSE06": -1.18, "DD-PBE0": -1.21, "PBEsol": -0.87}, "axial_b_MHz": {"HSE06": 1.96, "DD-PBE0": 1.98, "r²SCAN": 1.77, "PBEsol": 1.37}, "principal_values_in_HSE06_MHz": [-3.31, -2.98, 2.74], "axis_of_b_in_HSE06": "0.99 0.07 0.14", "quadrupole_coupling_eQVzz/h_MHz": {"HSE06": -0.1, "DD-PBE0": -0.1, "r²SCAN": -0.09, "PBEsol": -0.08}}, {"nucleus": "¹⁷O", "count": 1, "role": "the one with the most spin in HSE06", "place_Å": "-0.68 0.63 -0.03", "neighbours": "1 Be at 1.69 Å, 1 Ga at 1.88 Å and 1 Li at 2.26 Å", "spin_on_each_atom": {"HSE06": 0.869, "DD-PBE0": 0.877, "r²SCAN": 0.793, "PBEsol": 0.649}, "spin_in_its_sphere_in_HSE06": {"s": 0.013, "p": 0.698}, "isotropic_a_MHz": {"HSE06": -54.3, "DD-PBE0": -55.6, "r²SCAN": -102, "PBEsol": -27.6}, "core's_part_of_a_in_HSE06_MHz": 112, "axial_b_MHz": {"HSE06": -132, "DD-PBE0": -133, "r²SCAN": -122, "PBEsol": -98.1}, "principal_values_in_HSE06_MHz": [-318, 78.8, 75.9], "axis_of_b_in_HSE06": "-0.19 0.03 0.98", "quadrupole_coupling_eQVzz/h_MHz": {"HSE06": -13.5, "DD-PBE0": -13.7, "r²SCAN": -11.9, "PBEsol": -8.57}, "η_in_HSE06": 0.47}, {"nucleus": "⁶⁹Ga", "count": 1, "place_Å": "-1.53 2.30 -0.28", "from_the_nearest_atom_with_the_most_spin_Å": 1.88, "neighbours": "4 O at 1.82 to 1.88 Å", "spin_on_each_atom": {"HSE06": -0.007, "DD-PBE0": -0.007, "r²SCAN": -0.008, "PBEsol": -0.005}, "spin_in_its_sphere_in_HSE06": {"s": -0.006, "p": -0.011, "d": 0.005}, "isotropic_a_MHz": {"HSE06": -96.7, "DD-PBE0": -96.3, "r²SCAN": -98.1, "PBEsol": -86.5}, "axial_b_MHz": {"HSE06": 1.67, "DD-PBE0": 1.7, "r²SCAN": 1.75, "PBEsol": 1.67}, "principal_values_in_HSE06_MHz": [-99.5, -97.1, -93.3], "axis_of_b_in_HSE06": "-0.19 0.05 0.98", "quadrupole_coupling_eQVzz/h_MHz": {"HSE06": 25.4, "DD-PBE0": 25.5, "r²SCAN": 24.0, "PBEsol": 23.2}, "η_in_HSE06": 0.61}, {"nucleus": "¹⁷O", "count": 1, "place_Å": "-1.03 0.83 2.62", "from_the_nearest_atom_with_the_most_spin_Å": 2.67, "neighbours": "3 Ga at 1.86 to 1.95 Å", "spin_on_each_atom": {"HSE06": 0.056, "DD-PBE0": 0.054, "r²SCAN": 0.078, "PBEsol": 0.102}, "spin_in_its_sphere_in_HSE06": {"s": 0.002, "p": 0.051}, "isotropic_a_MHz": {"HSE06": -13.9, "DD-PBE0": -14.0, "r²SCAN": -17.5, "PBEsol": -10.4}, "core's_part_of_a_in_HSE06_MHz": 8.67, "axial_b_MHz": {"HSE06": -10.5, "DD-PBE0": -10.0, "r²SCAN": -13.8, "PBEsol": -16.7}, "principal_values_in_HSE06_MHz": [-34.8, -3.44, -3.41], "axis_of_b_in_HSE06": "-0.20 0.03 0.98", "quadrupole_coupling_eQVzz/h_MHz": {"HSE06": 5.23, "DD-PBE0": 5.27, "r²SCAN": 4.7, "PBEsol": 4.43}, "η_in_HSE06": 0.06}, {"nucleus": "¹⁷O", "count": 1, "place_Å": "-1.91 -0.70 -1.90", "from_the_nearest_atom_with_the_most_spin_Å": 2.6, "neighbours": "1 Be at 1.66 Å and 2 Ga at 1.93 Å", "spin_on_each_atom": {"HSE06": 0.041, "DD-PBE0": 0.039, "r²SCAN": 0.058, "PBEsol": 0.08}, "spin_in_its_sphere_in_HSE06": {"s": 0.001, "p": 0.037}, "isotropic_a_MHz": {"HSE06": -6.22, "DD-PBE0": -6.37, "r²SCAN": -8.22, "PBEsol": -4.13}, "core's_part_of_a_in_HSE06_MHz": 6.17, "axial_b_MHz": {"HSE06": -7.56, "DD-PBE0": -7.24, "r²SCAN": -9.96, "PBEsol": -12.7}, "principal_values_in_HSE06_MHz": [-21.4, 1.42, 1.26], "axis_of_b_in_HSE06": "0.70 0.46 0.54", "quadrupole_coupling_eQVzz/h_MHz": {"HSE06": 4.77, "DD-PBE0": 4.77, "r²SCAN": 4.4, "PBEsol": 4.09}, "η_in_HSE06": 0.09}, {"nucleus": "⁶⁹Ga", "count": 1, "place_Å": "-0.06 2.35 3.04", "from_the_nearest_atom_with_the_most_spin_Å": 3.57, "neighbours": "4 O at 1.82 to 1.86 Å", "spin_on_each_atom": {"HSE06": -0.001, "DD-PBE0": -0.001, "r²SCAN": -0.001, "PBEsol": 0.0}, "spin_in_its_sphere_in_HSE06": {"p": -0.001}, "isotropic_a_MHz": {"HSE06": -7.71, "DD-PBE0": -7.4, "r²SCAN": -11.9, "PBEsol": -13.1}, "axial_b_MHz": {"HSE06": 0.38, "DD-PBE0": 0.38, "r²SCAN": 0.45, "PBEsol": 0.52}, "principal_values_in_HSE06_MHz": [-8.19, -7.99, -6.95], "axis_of_b_in_HSE06": "0.08 0.42 0.90", "quadrupole_coupling_eQVzz/h_MHz": {"HSE06": -20.4, "DD-PBE0": -20.5, "r²SCAN": -20.0, "PBEsol": -19.9}, "η_in_HSE06": 0.39}, {"nucleus": "⁶⁹Ga", "count": 1, "place_Å": "-0.08 -0.72 3.01", "from_the_nearest_atom_with_the_most_spin_Å": 3.37, "neighbours": "4 O at 1.81 to 1.86 Å", "spin_on_each_atom": {"HSE06": -0.001, "DD-PBE0": -0.001, "r²SCAN": -0.001, "PBEsol": -0.001}, "spin_in_its_sphere_in_HSE06": {"p": -0.001}, "isotropic_a_MHz": {"HSE06": -6.6, "DD-PBE0": -6.33, "r²SCAN": -10.2, "PBEsol": -12.0}, "axial_b_MHz": {"HSE06": 0.45, "DD-PBE0": 0.45, "r²SCAN": 0.52, "PBEsol": 0.55}, "principal_values_in_HSE06_MHz": [-7.11, -6.99, -5.7], "axis_of_b_in_HSE06": "0.05 -0.34 0.94", "quadrupole_coupling_eQVzz/h_MHz": {"HSE06": -20.0, "DD-PBE0": -20.1, "r²SCAN": -19.6, "PBEsol": -19.5}, "η_in_HSE06": 0.62}], "agreement_between_methods": {"about": "Each is against HSE06. The overlap is 1 − Σ|s − s′|/Σ(|s| + |s′|) over all atoms, and is 1 where their spins are the same. The counts and the mean are over the shells above that have a principal value of 5 MHz or more in HSE06, and the mean is of the changes' sizes, in the principal value whose axis lies nearest to that of HSE06's largest. DD-PBE0 has nearly HSE06's share of exact exchange in this host, so their agreement is little test.", "DD-PBE0": {"overlap_of_the_atoms'_spins": 0.99, "shells_with_the_same_sign_of_a": "7 of 7", "same_strongest_shell": true, "mean_change_in_the_largest_principal_value_percent": 2}, "r²SCAN": {"overlap_of_the_atoms'_spins": 0.92, "shells_with_the_same_sign_of_a": "7 of 7", "same_strongest_shell": true, "mean_change_in_the_largest_principal_value_percent": 26}, "PBEsol": {"overlap_of_the_atoms'_spins": 0.79, "shells_with_the_same_sign_of_a": "7 of 7", "same_strongest_shell": true, "mean_change_in_the_largest_principal_value_percent": 39}}, "host_crystal": {"space_group": "C2/m", "primitive_cell_Å": ["0.0000 3.0398 0.0000", "-1.3888 0.0000 5.6410", "6.1283 -1.5199 0.0022"], "supercell_matrix": [[-2, -2, -1], [-4, 1, 0], [1, -1, -2]], "nearest_image_Å": 12.6}, "run_times": ["a rough start in PBEsol or PBEsol+U, an HSE06 relaxation, and the couplings in HSE06 and then in the three other methods, in VASP (170 atoms): 14,456 s on 32 vCPUs (AMD EPYC)."]}